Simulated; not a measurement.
{"film": "amorphous In–Ga–Zn oxide (In:Ga:Zn = 10:1:1)", "defect": "one added H", "method": "Plane-wave PAW DFT in VASP 6.6.1, with the potentials In_d, Ga_d_GW, Zn, O and H, at 450 eV, in a periodic amorphous cell of about 72 metal atoms, made self-consistent at the one k-point (¼, ¼, ¼). Each run begins with a rough one in PBEsol, which in a charged cell gives a BRMIX warning, as it starts from neutral atoms. Every run is a single point at a structure that r²SCAN relaxed in our DFT code, in a cell that a learned potential had quenched. A defect's structure is a minimum from a search about one site. It needn't be the lowest there, nor its charge the stable one. The cell has one defect for about 100 O, and a uniform background cancels any charge. Its O are matched to the perfect film's by the least movement, which also names any vacant site, and a distance from the defect is from the nearest of that site and its H. r²SCAN and LAK are meta-GGAs, and HSE06 is a screened hybrid. A quadrupole coupling, as NMR sees it, is C_Q = eQV_zz/h, where V_zz is the largest principal value in size of the electric field gradient at the nucleus, with the atoms at rest and no spin. η is that tensor's asymmetry, from 0 to 1, and near 1 the sign of C_Q means little. Q is 2.85783 for ²H, −25.58 for ¹⁷O, 772 for ¹¹⁵In, 107 for ⁷¹Ga and 122 for ⁶⁷Zn, in mb (Pyykkö, Mol. Phys. 116, 1328, 2018), the last good to 8%. The cores are frozen, so their polarisation is left out. The atoms described are any H, any hydroxyl's O, the nearest metal to any H on metal and, where electrons are trapped, the nearby metal or pair of metals whose spheres gain most s electrons in r²SCAN. Beside an H, those must also match the metals that hold the electrons in our DFT code. If that leaves no O or no metal, the most changed one is added, which is that within 4 Å whose 1s level the defect moves most, up or down. In, Ga and Zn count as bonded to O within 2.65, 2.35 and 2.5 Å, and to H within 2.45, 2.2 and 2.25, and H to O within 1.3.", "film's_making": "The film is modelled by 7 cubic, periodic and stoichiometric cells of 177 atoms, with no surface and no hydrogen of their own. A learned potential cooled each from a melt, at 30 K/ps from 1,900 to 700 K, at no pressure. Most compositions were cooled more slowly, but those like this one then tend to crystallise. 1 more of this film's cells was dropped for beginning to crystallise. r²SCAN relaxed the cells to zero pressure, though a cube keeps a shear stress of about 1 GPa, and aged them: it put a vacancy (neutral, and +2) or a proton at each O, or a hydride beside each metal atom, relaxed, undid that and relaxed again, and kept any form that was over 0.04 eV lower with no O–O or metal–metal bond. A wider search can still find lower ones. A sputtered or ALD film isn't made so, and its structure may differ.", "known_errors": "Against PySCF's r²SCAN with all electrons in 11 small molecules, the gradients at In, Ga and Zn were on average 10 to 12% too small with the usual potentials, and 2 to 4% with semicore ones, which free the next s and p shells. With either they were about 4% too small at O, and 3% too large at H. In four cells of amorphous InGaZnO₄, semicore potentials raised In's by 10%, Ga's by 9% and Zn's by 4%. No value here is corrected for that. In five defects' cells with the usual potentials, a cutoff of 600 eV or four k-points moved an element's in r²SCAN by under 1% on average. No larger cell was tried, and no second code has repeated a film.", "lab_check": "Against seven measured couplings of Zn, Ga and O in crystalline oxides and hydroxides, r²SCAN's median miss was 20%, which misses our bar of 15%, LAK's 20% and HSE06's 18%. r²SCAN's were 20 to 26% too small at three Ga, 43% at the one Zn, and up to 17% too large at three O. With semicore potentials, which we tried afterwards, its median miss was 18%. We found none at In or H, or in a film.", "series": "Quadrupole couplings: added H atoms in amorphous In–Ga–Zn oxide (In:Ga:Zn = 10:1:1)", "cell": {"name": "cell 5, site 78", "atoms_with_no_defect": "In60 Ga6 Zn6 O105", "side_Å": 13.35, "film's_density_g/cm³": 6.57}, "charge": "−1", "hydrogen_is": "H on metal", "atoms_within_4_Å_of_the_defect_or_described_below,_by_their_numbers_in_this_cell,_xyz_in_Å": "H 177: 0.00 0.00 0.00; In 54: -1.04 0.68 1.29; Ga 61: 1.50 0.53 -1.64; O 135: 0.13 1.70 -1.84; O 119: 1.03 -0.35 2.27; O 107: -2.54 0.03 -0.89; O 115: 2.54 -0.90 -0.75; O 138: 0.58 -0.81 -2.67; In 37: 2.64 0.20 1.16; In 51: -1.44 -1.01 -2.30; O 114: -0.84 2.73 0.81; O 163: -0.78 -2.59 1.52; O 75: 2.60 1.70 -0.39; O 175: -2.93 -0.34 1.86; O 168: -2.12 -2.67 -0.92; O 151: -0.88 1.47 3.23; In 53: 1.05 -2.44 2.53; In 29: -0.25 3.56 -0.98; Ga 65: -0.81 -3.64 0.04; In 34: 1.96 -2.38 -2.24; O 78: 0.67 -3.67 -1.06", "about_this_form": ["This form came from a search for H on metal, which usually isn't the lowest at this charge: in r²SCAN a hydroxyl beside a metal–metal bond is often lower."], "nuclei": [{"nucleus": "²H of atom 177", "is": "an H on metal", "neighbours_(and_how_many_O_each_metal_has)": "In at 1.79 Å (4 O); nearest O at 2.51 and 2.52 Å", "C_Q_MHz": {"r²SCAN": 0.054, "LAK": 0.057, "HSE06": 0.055}, "η": {"r²SCAN": 0.11, "LAK": 0.11, "HSE06": 0.12}}, {"nucleus": "¹⁷O of atom 107", "is": "the most changed O within 4 Å", "neighbours_(and_how_many_O_each_metal_has)": "In at 2.07 Å (5 O), In at 2.12 Å (6 O), In at 2.13 Å (6 O)", "from_the_defect_Å": 2.69, "in_the_perfect_film": "In at 2.14 Å (5 O), In at 2.21 Å (6 O), In at 2.24 Å (6 O), In at 2.31 Å (5 O)", "moved_from_there_Å": 0.42, "in_the_perfect_film_in_r²SCAN": {"C_Q_MHz": 2.75, "η": 0.89}, "C_Q_MHz": {"r²SCAN": -3.54, "LAK": -3.33, "HSE06": 3.77}, "η": {"r²SCAN": 0.99, "LAK": 0.99, "HSE06": 0.99}}, {"nucleus": "¹¹⁵In of atom 54", "is": "the nearest metal to an H on metal", "neighbours": "O at 2.10, 2.11, 2.23 and 2.51 Å; H at 1.79 Å; nearest metal In at 3.30 Å", "from_the_defect_Å": 1.79, "in_the_perfect_film": "O at 2.09, 2.10, 2.18, 2.25 and 2.31 Å; nearest metal In at 3.25 Å", "moved_from_there_Å": 0.22, "in_the_perfect_film_in_r²SCAN": {"C_Q_MHz": 234, "η": 0.46}, "C_Q_MHz": {"r²SCAN": -345, "LAK": -342, "HSE06": -363}, "η": {"r²SCAN": 0.71, "LAK": 0.71, "HSE06": 0.71}}], "other_atoms_within_4_Å": {"columns": "the atom (and its neighbours), its distance from the defect in Å, C_Q in MHz in the perfect film in r²SCAN, the same here in r²SCAN, LAK and HSE06, and η here in r²SCAN", "rows": ["Ga 61 (5 O) 2.29 -17.0 17.5 17.8 18.0 0.93", "O 135 (In2Ga) 2.51 4.11 5.06 4.67 5.32 0.59", "O 119 (In4) 2.52 3.44 -3.53 -3.31 -3.75 0.96", "O 115 (In3Ga) 2.79 4.88 5.20 4.81 5.50 0.14", "O 138 (In2Ga) 2.85 -4.18 -4.19 -4.00 -4.37 0.26", "In 37 (5 O) 2.89 230 -209 -208 -221 0.92", "In 51 (5 O) 2.89 198 -224 -222 -238 0.66", "O 114 (In3) 2.97 4.83 4.40 3.96 4.72 0.56", "O 163 (In2Ga) 3.10 5.14 5.19 4.84 5.43 0.21", "O 75 (In3Ga) 3.14 3.07 2.84 2.63 3.02 0.68", "O 175 (In4) 3.49 2.95 2.81 2.74 2.88 0.29", "O 168 (In3Ga) 3.53 -1.61 -1.67 -1.54 -1.78 0.89", "O 151 (In3) 3.66 5.03 4.89 4.45 5.19 0.36", "In 53 (5 O) 3.67 171 136 134 142 0.90", "In 29 (6 O) 3.71 358 387 384 404 0.21", "Ga 65 (4 O) 3.73 19.1 16.3 16.3 16.8 0.48", "In 34 (6 O) 3.81 132 108 107 115 0.80", "O 78 (In2GaZn) 3.88 -3.60 -3.46 -3.26 -3.63 0.44"]}, "run_times": ["r²SCAN ground state, with core levels and field gradients, in VASP, 2 runs (177 to 178 atoms): 711 to 831 s each on 16 vCPUs (AMD EPYC, Intel Xeon).", "LAK ground state, with core levels and field gradients, in VASP (178 atoms): 924 s on 16 vCPUs (AMD EPYC).", "HSE06 ground state, with core levels and field gradients, in VASP (178 atoms): 3,184 s on 16 vCPUs (Intel Xeon)."]}